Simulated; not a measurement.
{"formula": "Sc3Ag", "space_group": "Immm", "property": "magnetic ground state among collinear orders", "method": {"name": "r²SCAN", "program": "dft", "known_error": "On metals with no moment on V to Ni or in an f shell in our tests, it told rightly whether a magnet has a net moment or is an antiferromagnet in 4 of 7, gave moments to 7 of 18 that have no magnetic order, and made weak magnets' moments several times too large. Its competing phases and elements may have used any of our builds. Put on one zero, their energies agreed within 0.13 meV per atom in nine of ten, but about one magnetic run in fifty ended in another state."}, "structure": {"cell": {"a": 3.502, "b": 4.907, "c": 10.358}, "sites": [["Sc", "2a", 0, 0, 0], ["Sc", "4j", 0.5, 0, 0.28], ["Ag", "2c", 0.5, 0.5, 0]], "relaxed_in": "r²SCAN", "starting_structure": "a calculated one from the Alexandria database"}, "values": {"magnetic_order": "none", "kind_of_order_is_decided_in_this_method": true, "net_moment_μB_per_formula_unit": 0.0}, "ground_state": {"method": "r²SCAN", "program": "dft", "energy_above_hull_meV_per_atom": 49}, "notes_on_the_results": {"notes": ["Another structure of this formula, one from Alexandria in space group Imma, lies 32 meV per atom below the crystal.", "No lower state came from starting with parallel or opposed spins."]}}